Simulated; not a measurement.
{"formula": "Mg2CoCr3S8", "space_group": "R-3m", "property": "magnetocrystalline anisotropy and orbital moments", "method": {"name": "r²SCAN with spin–orbit coupling, in the projected form, by second variation, without the spins' canting", "program": "dft", "known_error": "On insulators with first-row d³ or high-spin d⁵ ions in our tests, it missed the measured anisotropy by up to 0.35 meV per magnetic atom. On eight of those in the DFT code, second variation missed by up to 0.13 meV, which was half of that crystal's measured value, and gave the wrong sign for one with a tiny anisotropy. r²SCAN has no unique form for spins that can tilt. On 60 random magnets with small cells, in the DFT code but with older PAW data and coarser k-meshes, the spin–orbit part in its multicollinear form, which we trust less, differed from the projected form's by a median of 21%, and had the other sign for 6."}, "notes": ["The anisotropy is for 0 K, and includes the dipolar energy. We haven't tested the orbital moments against measurements.", "An element's sites are numbered as they come in the structure.", "The remaining notes are on the crystal's structure and ground state.", "r²SCAN can choose the wrong magnetic order, or give one to a crystal that really has none."], "caution": "Some of these results are doubtful; see the notes after them.", "structure": {"cell": {"a": 7.137, "c": 17.413}, "sites": [["Mg", "6c", 0, 0, 0.3748], ["Co", "3a", 0, 0, 0], ["Cr", "9d", 0.5, 0, 0.5], ["S", "6c", 0, 0, 0.2374], ["S", "18h", 0.146, 0.854, 0.0841]], "relaxed_in": "r²SCAN", "starting_structure": "a calculated one from the Materials Project"}, "values": {"anisotropy_constant_MJ_per_m3": -0.15, "anisotropy_energy_meV_per_magnetic_atom": -0.081, "easy_plane_at_right_angles_to": "c", "direction_is_clear_of_the_known_error": false, "orbital_moments_μB": {"spins along c": {"Cr": -0.016}, "spins along a": {"Cr": -0.017}}}, "ground_state": {"method": "r²SCAN", "program": "dft", "energy_above_hull_meV_per_atom": 37, "magnetic_order": "antiferromagnetic"}, "notes_on_the_results": {"notes": ["In the calculated order, spins are parallel out to 3.57 Å, and opposed in all of the Cr–Cr pairs at 6.16 Å and in none at 6.18 Å. The real crystal's pattern can be another.", "Spin–orbit coupling is added to the collinear state by second variation. In r²SCAN the spin moments within atomic spheres are Cr ±2.75, S1 ±0.05, S2 ±0.05 μB. Without spin–orbit coupling, and on a rough k-mesh, the gap is about 1.3 eV.", "The spins come out lying in the plane at right angles to c. Along c they cost 0.081 meV per magnetic atom more, so K = −0.153 MJ/m³. In our tests on insulators semilocal functionals have missed by as much as this K, so which direction is easiest is in some doubt.", "In meV per magnetic atom, the energy along a less that along c is made of −0.020 from spin–orbit coupling in second variation and −0.061 from the dipolar fields between the atoms (without a sample's shape). Half the change in each element's spin–orbit energy is Mg +0.000, Co −0.005, Cr −0.016, S +0.001. That splits what two elements cause together equally between them, and would add up to the first part if second order were exact.", "Orbital moments are means over a site's atoms, projected on orthogonalised (Löwdin) atomic orbitals, in second variation, and positive where parallel to the atom's spin.", "The dipolar part is summed over the spin density of the run without spin–orbit coupling. It leaves out each atom's field on itself, taking an atom to be all the points that lie nearest to it. With touching spheres as the atoms, it would be −0.060 meV per magnetic atom, in place of −0.061.", "In its projected form, r²SCAN sees the spin density only along the direction that is being tested, so a tilt of the spins away from that direction has no exchange field. Symmetry lets the spins cant when they lie along some of these directions. The projected form leaves out the energy of that canting, which can exceed the whole anisotropy, and reverse its sign. Second variation in the multicollinear form, which includes canting but can also give an ion a false anisotropy, above all one of spin ½, would make the whole energy along a less that along c −0.076 meV per magnetic atom, in place of −0.081.", "The finest k-mesh has 200 points, with a smearing of 0.05 eV. The directions are compared by their free energies at that smearing. The PAW data and the cutoff, of 561 eV, are the defaults of the DFT code.", "The remaining notes are on the crystal's structure and ground state.", "Without a U, the gap in r²SCAN of a compound with moments on an open d shell can be several times too narrow."]}, "run_times": {"this_property": ["r²SCAN single point (28 atoms, 25 k-points, spin-polarised): 19 s on 8 vCPUs (Intel Xeon).", "NumPy and SciPy, dipolar sum over the spin density: 33 s on 8 vCPUs (Intel Xeon).", "r²SCAN single point with force-theorem magnetic anisotropy, continued from the converged state, 3 runs (28 atoms, 25 k-points, spin-polarised): from 51 s to 3.1 min (200-point k-mesh for the non-self-consistent bands) on 8 vCPUs (Intel Xeon), summing to 6.0 min.", "Together these used 55 vCPU-minutes."]}}